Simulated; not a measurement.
{"formula": "MgZnHfO4", "space_group": "Imma", "property": "refractive index and optical absorption", "method": {"name": "r²SCAN by independent particles, moved to HSE06's gap, without excitons, local fields, phonons or spin–orbit coupling", "program": "dft", "known_error": "In our tests on 54 crystals with direct gaps over 1.2 eV, it missed the refractive index measured below the gap by 3% on average, while Abbe numbers were about a quarter too high, and absorption near the edge was often only half the measured."}, "notes": ["The remaining notes are on the crystal's structure and ground state.", "The gap in r²SCAN is typically 20 to 30% too narrow, by our tests."], "values": {"refractive_index_at_long_wavelengths": 1.89, "electronic_permittivity": 3.57, "refractive_index_at_589_nm": 1.92, "refractive_index_at_589_nm_by_polarisation": {"along a": 1.87, "along b": 1.94, "along c": 1.95}, "birefringence_at_long_wavelengths": 0.07, "birefringence_at_589_nm": 0.074, "abbe_number": 44, "onset_of_direct_absorption_at_1_per_μm_eV": 5.11, "onset_above_band_gap_eV": 0.04, "onset_of_direct_absorption_at_10_per_μm_eV": 6.18, "direct_absorption_at_589_nm_per_μm": 0, "efficiency_of_an_ideal_solar_cell_0.5_μm_thick_by_direct_absorption_percent": 0.0}, "structure": {"cell": {"a": 6.004, "b": 6.265, "c": 8.649}, "sites": [["Mg", "4c", 0.25, 0.25, 0.25], ["Zn", "4e", 0, 0.25, 0.6385], ["Hf", "4a", 0, 0, 0], ["O", "8h", 0, 0.0181, 0.2378], ["O", "8i", 0.2317, 0.25, 0.0043]], "relaxed_in": "r²SCAN", "starting_structure": "a calculated one from the Alexandria database"}, "ground_state": {"method": "r²SCAN", "program": "dft", "energy_above_hull_meV_per_atom": 59, "magnetic_order": "none"}, "notes_on_the_results": {"notes": ["Every transition is moved up by 1.16 eV, which makes the least direct gap 5.07 eV, as in HSE06. That is also its band gap.", "The transition across r²SCAN's least direct gap, at Γ, is allowed: its Kane energy 2|p|²/m is 2.00 eV, as a mean over polarisations (0.00 along a, 0.00 along b and 6.0 along c). Another strong transition lies only 0.06 eV higher, and isn't counted.", "Some polarisation reaches 1 per μm at 5.08 eV, and at 5.20 eV all of them do, a spread of 0.12 eV. By axis, it is first reached at 5.11 eV along a, 5.20 eV along b and 5.08 eV along c.", "Up to 12 eV, the mean ε₂, smoothed, has peaks of 4.9 at 7.9 eV and 3.0 at 10.1 eV.", "The onsets share the error of HSE06's gap. In our tests on crystals other than halides to which it gave 4 to 6 eV, HSE06 missed 14 measured band gaps by 0.4 eV on average, nearly always too narrow, and 28 edges of absorption by as much, either way."]}, "run_times": {"this_property": ["HSE06 single point with band energies (14 atoms, 3×3×3 k-mesh, bands at 6 k-points): 18 s on 16 vCPUs (AMD EPYC).", "r²SCAN single point with independent-particle optics, 2 runs (14 atoms, 5×5×5 k-mesh): 14 s (1 k-point for the optics, 33 empty bands) and 2.9 min (48 empty bands) on 4 vCPUs (AMD EPYC).", "Together these used 17 vCPU-minutes."]}}